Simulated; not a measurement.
{"formula": "Sr3WO6", "space_group": "R-3", "property": "point defect", "of": {"defect": "Nb on W's site", "site": ["W", "3b", 0, 0, 0.5]}, "method": {"name": "HSE06 supercell at one k-point, with the atoms held where r²SCAN left them after a search in PBEsol, and corrected for its size", "program": "VASP 6.6.1, with our DFT code for the band gap and the permittivities, and pydefect 0.10.1 for the correction"}, "notes": ["Where Nb has a partly filled d or f shell, its levels are less sure, since its structures and spins come from semilocal functionals, and a hybrid too can misplace such a shell.", "This Nb has no valence electron left to give once the defect's charge is −1, so at +1 the further holes are on the host's atoms. Only the nearest neighbours are listed, so longer bonds may be left out.", "In such a compound of W, HSE06's gap may be too wide as well as too narrow, and the levels' depths err with it.", "The remaining notes are on the crystal's structure and ground state.", "In a wide-gap oxide of Ti, V, Nb, Ta, Mo or W, the gap in r²SCAN is typically 0 to 15% below the measured edge of absorption, by our tests."], "values": {"host_band_gap_eV": 4.73, "stable_charges": [1, -1], "transition_levels": [{"charges": "+1/-1", "above_valence_band_eV": 1.16, "below_conduction_band_eV": 3.57}]}, "structure": {"cell": {"a": 9.828, "c": 11.479}, "sites": [["Sr", "18f", 0.0403, 0.2696, 0.2061], ["W", "3a", 0, 0, 0], ["W", "3b", 0, 0, 0.5], ["O", "18f", 0.0256, 0.1707, 0.9013], ["O", "18f", 0.0259, 0.1764, 0.4071]], "relaxed_in": "r²SCAN", "starting_structure": "a calculated one from the Alexandria database"}, "ground_state": {"method": "r²SCAN", "program": "our DFT code", "energy_above_hull_meV_per_atom": 22, "magnetic_order": "none"}, "notes_on_the_results": {"notes": ["Charges from +3 to −1 were calculated, in a supercell of 60 atoms whose images lie 9.8 Å apart. There, at one mean-value k-point, away from Γ, VASP relaxed 17 defect structures with PBEsol, and then, with r²SCAN, the best at each charge that the defect held. A relaxation stops, often at its first step in the second functional, once it is predicted to gain under 4 meV more in the first or 8 meV in the second, and that gain is counted. One that runs out of steps may have up to 50 meV left. The size correction (after Kumagai and Oba) uses a static permittivity of 11.9 to 13.5 by axis. Of two sites it is on the one that is lowest at a charge of −1, by 0.09 eV in PBEsol. Its other charges were started only there, and on another site its levels may differ.", "VASP then ran HSE06 on three of the defect's structures and on the perfect cell, with the atoms held. Those are the states that were stable in r²SCAN or might become so, with any other spin that lay lowest in PBEsol but that neither of the two could hold, and the hybrid hasn't tested any other charge. The valence-band top is the perfect cell's highest level, moved by r²SCAN's step from its k-point to the true top, and the gap of 4.7 eV is HSE06's by our DFT code. These values leave out spin–orbit coupling, which narrows the ground state's gap by 0.06 eV.", "As the Fermi level rises through the gap, the defect's charge goes from +1 to −1. (+1/−1) lies 1.16 eV above the valence-band top and 3.57 eV below the conduction-band bottom. It takes more than one electron at once (negative U), and there the charge 0 lies 0.10 eV higher.", "Counting from the valence-band top, the study from r²SCAN's energies, in the same gap, has (+1/0) at 0.94 eV; (0/−1) at 1.10 eV.", "At a charge of −1, it has 6 O at 2.03 Å, where W had 6 O at 1.94 Å. At a charge of +1, it has 6 O at 1.89 to 2.21 Å, where W had 6 O at 1.94 Å, and lies 0.3 Å off the site, and 2 O atoms have moved 0.6 to 0.7 Å off their sites, and two O have formed a bond of 1.53 Å.", "The remaining notes are on the crystal's structure and ground state.", "The crystal lies 22 meV per atom above another structure of this formula, one from the Materials Project in space group P1."], "on_the_method": {"known_error": "Only two deep acceptors' levels were checked, which were 0.06 and 0.13 eV deeper than measured."}}, "run_times": {"this_property": ["Our DFT code, r²SCAN single point (20 atoms, 32 k-points): 9 s on 4 vCPUs (Intel Xeon).", "Our DFT code, HSE06 single point with band energies (20 atoms, 3×3×3 k-mesh, bands at 1 k-point): 35 s on 16 vCPUs (AMD EPYC).", "Our DFT code, r²SCAN single point with band energies (20 atoms, 54 k-points, bands at 4 k-points): 16 s on 4 vCPUs (Intel Xeon).", "Our DFT code, r²SCAN DFPT Γ-point phonons, permittivity and Born charges with their ground state (20 atoms, 32 k-points, further k-points of its own for the field's response): 34 s on 16 vCPUs (AMD EPYC).", "pydefect, finite-size charge corrections, 18 runs: 2 to 3 s each on 4 vCPUs, summing to 38 s.", "Its runs, timed or not, include those on the perfect crystal, and the semilocal search for the defect's structures."]}}